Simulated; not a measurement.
{"step": "Ta(NH)Br5* → Ta(HBr)NBr4*", "face": "ε-TaN(10-11)", "about": "Part of a network of reactions for the thermal atomic layer deposition of TaN on itself. The slab was cut from the crystal at rev-vdW-DF2's lattice (a = 5.210, c = 2.913 Å), and is 9.2 Å thick, with its lowest 58% of atoms held and N outermost. In rev-vdW-DF2 it had the lowest surface energy of 12 endings with the film's own formula, of 4 low-index faces that aren't polar, each in its smallest cell. In rev-vdW-DF2's tests of this slab with Cl, CO and an adatom, a finer k-mesh than the energies' moved an energy of adsorption by up to 0.02 eV (0.7%), a wider cell (where the site was the same) by 0.006 eV (0.3%), and more held layers by 0.03 eV (1.1%), where the percentages are of those energies' mean size. Vibrations are taken on a rigid slab, so by the reduced mass the stretch of a bond to one of its N, other than H's, can be a quarter or more too low. The film is taken to be this form of the crystal, though it may grow in another, or be amorphous.", "method": "Plane-wave PAW DFT in our DFT code. rev-vdW-DF2 made the structures and vibrations, from starts that learned potentials proposed, and r²SCAN+rVV10, optB88-vdW and RPBE are single points on those structures. optB88-vdW is close kin to rev-vdW-DF2, so their agreement shows little, and RPBE has no dispersion, so it binds large fragments too weakly. A star marks what is adsorbed. Each fragment is alone in its cell on a clean face, where a film that grows is crowded and rough. Energies are electronic, with no zero-point energy unless they say so. The slab is Ta48N48, with its lowest 56 atoms held, in a cell of 1.12 nm² by 27.5 Å, with a dipole correction. Its k-mesh is 2×2 shifted for structures and 3×3 shifted for energies, which are extrapolated from a Gaussian smearing of 0.2 eV. Each energy had a search for lower electronic states. rev-vdW-DF2's also tested for a magnet, and the other methods have spin only where it found one. Wavenumbers are with the slab held still, so by the reduced mass the stretch of a bond to one of its atoms is too low, by up to about half where that atom is much the lighter. Reactants and products are each at their lowest found, and apart, from runs that aren't among those timed here. Atoms count as bonded within 1.22 times the sum of their covalent radii plus 0.1 Å, and hollows of different stacking aren't told apart.", "search": "The learned potential PET-MAD began 36 scans and 80 guesses with the bonds half made, and refined the lowest. Another learned potential climbed from 32 copies of the lowest tops. DFT tried 4 of the lowest paths, and a lower one may exist. Moves between sites and conformers are taken to be faster than the step. One calculator jumped between all these structures, which is the likely cause of any warning on its trajectory's energy.", "known_errors": ["Against 15 barriers of small molecules on Ru, Rh, Ir and NiAl, derived from measurements (three are those of functionals that match molecular beams, one of them RPBE), the mean absolute error was 0.41 eV (46% of the mean size) in rev-vdW-DF2, 0.50 (55%) in r²SCAN+rVV10, 0.35 (39%) in optB88-vdW and 0.16 (18%) in RPBE. On average rev-vdW-DF2 put the 7 from the gas 0.56 eV (77%) too low, the 5 splittings on the surface 0.29 eV (31%) too low and the 3 recombinations 0.28 eV (22%) too high. In rev-vdW-DF2, 29 differences between them of over 0.2 eV (0.87 on average) were 58% off, and 86% had the right sign. So rev-vdW-DF2 missed our pass mark (0.2 eV and 25%, with differences under 50% off and 85% right in sign). RPBE met it. Trends between faces are barely tested. No measured case had a halogen, a precursor or a large ligand, or was on Mo or a silicide.", "In all 26 whole reactions that were checked against tabulated enthalpies (of metal halides, carbonyls and RuO₄), all four methods put the way from the gaseous precursor to the film too far uphill, by a mean 1.6 to 1.9 eV a molecule (47% to 57% of the mean size). Their spread doesn't show this error, and how it's shared among the steps is unknown.", "A random 162 steps were searched again on PET-MAD alone, about three times as hard and from another seed. In rev-vdW-DF2 its top was over 0.1 eV lower (about 14% of a typical barrier) in 24, and that much higher in 11. Only 10 of the lower ones were converged saddles that lead to the products, and those were at most 0.5 eV lower.", "As a test of the program alone, VASP made r²SCAN+rVV10 single points on the same structures for 1099 steps of smaller fragments without spin. Its barriers differed from our DFT code's by a mean 0.004 eV (0.6% of their mean size), and by at most 0.03."], "outcome": "On the lowest proposed path DFT couldn't converge this step's saddle, so the barrier is only an estimate, which may be too high or too low. The top is no stationary point: DFT relaxed it with its reacting coordinates held where PET-MAD's path was highest, and with springs on any other bond within the adsorbate that was about to part. ", "reaction_energy_eV": {"rev-vdW-DF2": 1.09, "r²SCAN+rVV10": 1.11, "optB88-vdW": 1.03, "RPBE": 0.68, "range": "0.43 eV, 44% of their mean size (0.08 eV without RPBE)", "signs": "agree"}, "in_rev-vdW-DF2": {"apart": {"Ta(NH)Br5*": "Ta to 4 Ta; Br to 1 Ta (×3); N to 2 Ta", "Ta(HBr)NBr4*": "Ta to 1 Ta; Br to 2 Ta; Br to 1 Ta; N to 2 Ta"}, "at_the_top": {"bonds_to_the_slab_Å": {"Ta1–Ta(s)": [3.13, 3.27, 3.35, 3.42], "Br2–Ta(s)": [2.78], "Br5–Ta(s)": [2.65], "Br6–Ta(s)": [2.58], "N7–Ta(s)": [2.06, 2.1]}, "own_bonds_Å": {"Ta1–Br2": 2.61, "Ta1–Br3": 3.15, "Ta1–Br4": 2.55, "Ta1–Br5": 2.74, "Ta1–Br6": 2.76, "Ta1–N7": 1.9, "Br3–H8": 1.44}, "bader_charge_e": -1.69, "bader_charges_e": {"Ta1": 1.79, "Br2": -0.49, "Br3": -0.17, "Br4": -0.52, "Br5": -0.49, "Br6": -0.53, "N7": -1.46, "H8": 0.19}, "work_function_eV": {"clean": 4.28, "with_it": 5.27}, "d_band_centre_of_the_bonded_atoms_when_clean_eV": 0.9, "largest_move_of_a_slab_atom_Å": 0.22, "wavenumbers_cm-1": "413i 36i 11i 31 42 57 69 80 84 93 97 101 115 120 125 140 171 179 183 214 469 523 716 2327", "structure_Å": "Ta1 0.00 0.00 1.74; Br2 -2.52 -0.65 1.99; Br3 3.00 -0.39 2.62; Br4 0.04 0.10 4.29; Br5 -0.85 2.59 2.08; Br6 0.08 -2.74 2.11; N7 1.11 1.00 0.57; H8 2.83 0.58 1.56; Ta(s) 1.45 -0.02 -1.19; Ta(s) -1.98 -0.05 -0.67; Ta(s) 0.20 -2.61 -0.47; Ta(s) 0.12 2.58 -0.39"}}, "run_times": ["a search for a fragment's poses with the learned potential PET-MAD (104 atoms): 998 s on 16 vCPUs (AMD EPYC).", "a search for a step's saddles with the learned potential PET-MAD (104 atoms): 7,549 s on 16 vCPUs (Intel Xeon).", "rev-vdW-DF2 search for a saddle and its ends in our DFT code, with the learned potential PET-MAD choosing the steps (104 atoms): 4,483 s on 16 vCPUs (AMD EPYC).", "rev-vdW-DF2 relaxation of a slab in our DFT code (96 atoms): 72 s on 16 vCPUs (AMD EPYC).", "rev-vdW-DF2 single point on a slab in our DFT code, with a search for lower electronic states, 3 runs (96 to 104 atoms): 88 to 834 s each on 16 vCPUs (AMD EPYC, Intel Xeon).", "r²SCAN+rVV10 single point on a slab in our DFT code, with a search for lower electronic states, 2 runs (96 to 104 atoms): 280 to 382 s each on 16 vCPUs (AMD EPYC, Intel Xeon).", "optB88-vdW single point on a slab in our DFT code, with a search for lower electronic states, 2 runs (96 to 104 atoms): 127 to 277 s each on 16 vCPUs (AMD EPYC, Intel Xeon).", "RPBE single point on a slab in our DFT code, with a search for lower electronic states, 2 runs (96 to 104 atoms): 103 to 356 s each on 16 vCPUs (Intel Xeon).", "searches for saddles and their ends with a learned potential, and not DFT (104 atoms): 37 s on one shared H100.", "rev-vdW-DF2 force constants of an adsorbate by finite differences in our DFT code, 2 runs (104 atoms): 693 to 1,224 s each on 16 vCPUs (Intel Xeon)."]}